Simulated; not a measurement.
{"formula": "Ti2VPd", "space_group": "P4/mmm", "property": "altermagnetism and spin splitting", "method": {"name": "r²SCAN", "program": "dft", "known_error": "Its classing of a given order agreed with a second analysis for all 137 antiferromagnets in our tests, so it is as sure as the calculated order and structure."}, "notes": ["In the calculated order, spins are opposed in half of the V–V pairs at 3.13 Å and in half at 4.43 Å. The real crystal's pattern can be another.", "The remaining notes are on the crystal's structure and ground state.", "A non-collinear magnetic order, of which none was calculated, may be lower.", "r²SCAN can give a metal moments that are too large, or that the real one lacks, and can choose the wrong order."], "caution": "The crystal's structure or ground state is in some doubt; see the notes after the results.", "values": {"is_altermagnet": false, "largest_spin_moment_within_a_sphere_μB": 1.28}, "structure": {"cell": {"a": 3.129, "c": 6.278}, "sites": [["Ti", "2g", 0, 0, 0.2406], ["V", "1c", 0.5, 0.5, 0], ["Pd", "1d", 0.5, 0.5, 0.5]], "relaxed_in": "r²SCAN", "starting_structure": "a calculated one from the Open Quantum Materials Database"}, "ground_state": {"method": "r²SCAN", "program": "dft", "energy_above_hull_meV_per_atom": 0, "magnetic_order": "antiferromagnetic"}, "notes_on_the_results": {"notes": ["It isn't an altermagnet, since a translation takes one spin's atoms to the other's, which makes the two spins' bands the same at every k-point. None of the orders that were searched is one.", "The remaining notes are on the crystal's structure and ground state.", "In its magnetic order, a distortion strains the crystal by up to 0.2% and shifts atoms by up to 0.04 Å, which is averaged out in the structure that is given."]}}